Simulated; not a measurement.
{"film": "amorphous In–Sn–Zn oxide (In:Sn:Zn = 4:1:1)", "defect": "one H in an oxygen vacancy", "series": "Single H atoms in oxygen vacancies in amorphous In–Sn–Zn oxide (In:Sn:Zn = 4:1:1), from site to site", "method": "Plane-wave PAW DFT in our DFT code, at the one k-point (¼, ¼, ¼) and at the film's own fixed lattice. r²SCAN found the structures, with the middle of a smooth cutoff at 330 eV in the searches and then at 540 eV. HSE06, DD-PBE0 and HISS are single points at those structures, at 510 eV. DD-PBE0 has 1/ε∞ = 0.248 of exact exchange, by the film's calculated ε∞, and HISS is a double range-separated hybrid. An even number of electrons was relaxed without spin, and then tested for a lower magnetic state in r²SCAN, but in the hybrids only at saddles with a narrow gap. \"HSE06, relaxed\" is no single point, but has each structure converged again in HSE06. At each charge DFT relaxed starting structures about the site, and for a full shell that stayed there a learned potential proposed more. The lowest form at the site was taken, which needn't be the lowest in the cell. Where hops were searched, it then settled, step by step, into any lower minimum that it reaches with its electrons kept, either over less than 0.2 eV or, if that minimum is no hop away, by a way no higher than its lowest hop. Values are for the settled form unless they say otherwise. Only forms with the H on metal were searched, and a hydroxyl beside trapped electrons may lie lower, as one did by 1.1 eV in r²SCAN in a cell of amorphous SnO₂. Further electrons count as the defect's if a metal within 4.2 Å of the H has a good share of them, so their trap may be a new bond beside it. Some starts at −1 moved metals, an O or the H by 1 to 3 Å to make room for one, and how fast such a form arises is unknown. The learned potential followed up only the first round of those starts, and only where that gave a new or lower form. A formation energy has the Fermi level at the conduction edge, counts O from ½O₂ and H from ½H₂ at rest, and has Kumagai and Oba's correction for a charge's images. A level (q/q′) is the Fermi level at which those charges tie. Levels are counted from the same method's conduction edge in the perfect cell, with its atoms at rest, so a negative one is in the gap and a positive one in the band. That edge is at Γ, from a 2×2×2 mesh. Electrons that spread over more than a quarter of the atoms are the band's, and give no value. Atoms' shares and charges, lengths and harmonic wavenumbers are r²SCAN's. A free energy adds the ideal gas and three modes for each atom that comes or goes, and no other change in the film's vibrations or edges. To see whether the glass itself had relaxed, each full shell's form was undone, with any missing O put back in the best of up to 25 holes. A form one hop away wasn't, and may include such a gain. It's the end of one of the lowest few hops, and others may end lower. A metal counts as bonded to O and to H within 2.65 and 2.45 Å for In, 2.6 and 2.35 Å for Sn and 2.5 and 2.25 Å for Zn. A bond to O is broken or made if it passes that by 0.15 Å on both sides. Coordinates are in Å from the O, the vacant site, the H or the middle of two H.", "film's_making": "The film is modelled by 6 cubic and periodic cells of 150 atoms, with no surface and no hydrogen of their own. They're fully oxidised (In at +3, Sn at +4, Zn at +2), so no cation dopes them, and they have no carriers. A learned potential cooled each from a melt, at 30 K/ps from 1,900 to 700 K, at no pressure. Its cations began mixed at random, and cells so small can't show whether they would separate. r²SCAN relaxed the cells to zero pressure, though a cube keeps a shear stress, mostly of 1 to 2 GPa, and aged them: it put a vacancy (neutral, and +2) or a proton at each O, or a hydride beside each metal atom, relaxed, undid that and relaxed again, and kept forms that were over 0.04 eV lower with no O–O or metal–metal bond. A wider search can still find lower ones. A sputtered or ALD film isn't made so, and its structure may differ.", "known_errors": "A random sample of defects was repeated, across some tens of amorphous oxides of In or Sn with various other cations. At the same structures, 34 r²SCAN levels differed in VASP by 0.03 eV, and 70 formation energies by 0.05 (root mean squares; 2 and 4% of the gap). From each method's conduction edge, 136 levels lay on average 0.53 eV higher in r²SCAN than in the RPA with G₀W₀'s edge, and 0.38 higher in HSE06 (20 and 14% of G₀W₀'s gap). DD-PBE0's and HISS's differed from the RPA's by 2 and 4% of it (root mean squares), though their gaps are 19 and 23% wider. None of those was a one-electron level, or that of a hydroxyl's own search. The following tests are of the same methods in amorphous In–Ga–Zn oxides, and not in this film. At 34 sites r²SCAN's search was repeated with twice the effort and another seed. Of their 60 forms, 49 kept their energy within 0.05 eV. Seven came out lower, by up to 0.4 eV (about 30% of r²SCAN's gap), and four higher, by up to 0.75. Forms in five compositions were relaxed again in cells eight times as large, in r²SCAN at the lower cutoff and with no new search. Some bare vacancies then gave their electrons to the band, and fell by 0.4 to 1.5 eV (30% of r²SCAN's gap or more), so the small cell can hold forms that a film wouldn't. They were all three neutral ones whose filled level lay within 0.3 eV of the conduction edge, three of 13 from there to 0.7, and seven of nine at +1 within 0.6, but none of 13 deeper forms. With electrons kept at the defect, 39 levels moved by 0.05 eV (root mean square; 4% of that gap), and 81 formation energies by 0.06, but 20 others, in which more than five atoms move over 0.5 Å, by 0.18 (15%). Those tests were made before starts that rearrange the film were added at −1. With about twice the starts, that form's energy then stayed within 0.05 eV at 11 of 16 sites, fell at two, by up to 0.7 eV (about half of r²SCAN's gap), and rose at three, by up to 0.5. In cells eight times as large, 20 forms with two electrons trapped beside one H were relaxed again too. Five of the nine whose filled level lay over r²SCAN's conduction edge or within 0.3 eV of it gave them to the band, but none of 11 deeper ones. With their electrons kept, their levels moved by 0.05 eV (root mean square; 3% of r²SCAN's gap).", "lab_check": "Nothing that this method gives for defects in this film has been checked against measurements. Against six measured amorphous oxides with Sn or Mg, HSE06's gaps were on average 31% too narrow, and HISS's and DD-PBE0's 12 and 15% off (root mean squares). What follows is of the same method in oxides of In, Ga and Zn alone. We found no measured thermodynamic level or formation energy of this defect in an amorphous film, so those and their trends with composition are unchecked. In crystalline ZnO, r²SCAN makes H on an O site a shallow donor, as is observed. Five of hydrogen's harmonic wavenumbers in crystalline ZnO and In₂O₃ were 5.3% from measured ones in r²SCAN (root mean square, with the stretches' anharmonicity taken out), which just misses our bar of 5%. This defect's two were 8% low and 5% high. HSE06's gap of amorphous InGaZnO₄ is 21% under measured ones, and DD-PBE0's and HISS's are 8 to 9% over.", "cell": {"atoms": "In40 Sn10 Zn10 O90", "side_Å": 12.62, "film's_density_g/cm³": 6.72}, "site": "cell 5, site 115 (InSn2), an O that was chosen at random, apart from its cell's others", "that_O_in_the_perfect_film": {"its_metals_(and_how_many_O_each_has)": "Sn at 2.03 Å (6 O), Sn at 2.07 Å (6 O), In at 2.10 Å (6 O)", "Bader_charge_e": -1.3, "electron's_potential_energy_over_the_mean_at_O_eV": -0.07, "atoms_within_3.5_Å_xyz": "O 0.00 0.00 0.00; Sn 1.77 0.63 0.78; Sn -0.68 -1.50 1.25; In -1.76 0.88 -0.74; O -2.53 -1.05 0.07; O 1.15 -1.27 2.15; O -0.41 -2.77 -0.32; O 0.75 1.62 2.23; O 2.75 -1.12 -0.06; O -0.76 2.55 -1.48; O -1.50 -0.77 -2.56; O 2.42 1.72 -0.75; O -2.36 1.87 1.04; O -1.54 -0.48 2.79; Zn -1.92 -2.34 -1.43"}, "cell's_gap_eV": {"r²SCAN": 1.11, "HSE06": 2.09, "DD-PBE0": 2.77, "HISS": 3.01, "HSE06, relaxed": 2.17}, "calculated_static_permittivity_in_the_correction": 15.4, "charges": [{"charge": "+1", "starting_structures": "27", "hydrogen_is": "H on metal", "hydrogen": [{"nearest_O_Å": 2.632, "its_metals": "Sn at 1.83 Å (5 O), In at 2.06 Å (5 O)", "Bader_charge_e": -0.44}], "from_the_chosen_site_Å": 0.38, "film's_change": {"furthest_move": "Sn by 2.23 Å", "move_over_0.5_Å": "1 Sn, 8 O, 1 In and 2 Zn", "bonds_broken": "4 In–O, 3 Sn–O and 2 Zn–O", "bonds_made": "4 In–O, 4 Sn–O and 1 Zn–O"}, "atoms_within_3.5_Å_xyz": "H 0.00 0.00 0.00; Sn -0.35 -1.45 1.07; In -1.66 0.79 -0.95; O -2.41 -1.06 -0.09; O -0.11 -2.68 -0.56; O 1.42 -1.42 2.07; O -2.08 1.85 0.86; O -1.21 -0.49 2.63; O 1.05 1.78 2.14; O -0.60 2.44 -1.64; O -1.25 -0.74 -2.63; O 1.92 0.33 -2.61; Zn -1.80 -2.34 -1.55; In 0.71 -1.31 -2.99", "H's_wavenumbers_cm⁻¹": [1449, 981, 690], "formation_energy_eV": {"r²SCAN": 2.18, "HSE06": 2.44, "DD-PBE0": 2.74, "HISS": 3.3}, "of_which_the_images'_correction_in_r²SCAN_eV": 0.07, "a_lower_form_one_hop_away": {"hop": "from H on metal to a hydroxyl", "barrier_in_r²SCAN_eV": 1.57, "formation_energy_eV": {"r²SCAN": 1.65, "HSE06": 1.74, "DD-PBE0": 2.04, "HISS": 2.63, "HSE06, relaxed": 1.76}}, "to_add_for_a_free_energy_eV": {"note": "Those two gases can't be in equilibrium together. In H₂, water sets a far lower potential for O, which wasn't calculated."}}, {"charge": "0", "starting_structures": "4, of which 4 gave electrons to the conduction band", "no_form": "r²SCAN found none here, and the hybrids weren't tried."}, {"charge": "−1", "starting_structures": "70, of which 49 gave electrons to the conduction band, 4 trapped their charge elsewhere in the film and 1 went to another place or bonding", "hydrogen_is": "H on metal", "hydrogen": [{"nearest_O_Å": 2.526, "its_metals": "In at 1.92 Å (4 O), In at 1.98 Å (4 O)", "Bader_charge_e": -0.48}], "trapped_electrons": {"of_the_highest_filled_level": "Sn with 4 O has 16% (and gains 0.75 e), Sn with 5 O has 11% (and gains 0.49 e)", "closest_of_those_metals": "Sn–Sn at 3.05 Å, against 3.28 in the perfect film"}, "from_the_chosen_site_Å": 1.52, "film's_change": {"furthest_move": "O by 0.86 Å", "move_over_0.5_Å": "3 O", "bonds_broken": "2 In–O and 1 Sn–O", "bonds_made": "1 In–O"}, "atoms_within_3.5_Å_xyz": "H 0.00 0.00 0.00; In 0.59 -1.10 -1.46; In -1.51 0.94 0.86; O -1.50 -1.28 -1.58; O -0.17 2.47 0.72; In 1.33 2.23 -0.79; O 1.93 0.49 -1.87; O -2.27 -0.99 1.42; Sn 1.70 0.56 2.28; Zn -1.67 -2.44 -0.01; O -0.24 -2.77 1.22; O 2.61 1.56 0.80; Sn -0.38 -1.58 2.91; O 2.73 -1.35 1.45; O -3.01 1.50 -0.52; O 1.57 -2.87 -1.14", "H's_wavenumbers_cm⁻¹": [1342, 836, 605], "trapped_electrons'_Kohn–Sham_level_eV": {"r²SCAN": -0.05, "HSE06": -0.6, "DD-PBE0": -1.24, "HISS": -1.18, "HSE06, relaxed": -0.73}, "formation_energy_eV": {"r²SCAN": 5.53, "HSE06": 5.33, "DD-PBE0": 5.04, "HISS": 5.5, "HSE06, relaxed": 5.25}, "of_which_the_images'_correction_in_r²SCAN_eV": 0.09, "to_add_for_a_free_energy_eV": {"for its H, against 0.05 bar of H₂": {"100 °C": 0.29}, "note": "Those two gases can't be in equilibrium together. In H₂, water sets a far lower potential for O, which wasn't calculated."}}], "level_(+1/−1)_from_the_conduction_edge_eV": {"r²SCAN": 1.68, "HSE06": 1.44, "DD-PBE0": 1.15, "HISS": 1.1}, "that_level_with_the_lower_forms_one_hop_away_eV": {"r²SCAN": 1.94, "HSE06": 1.79, "DD-PBE0": 1.5, "HISS": 1.43, "HSE06, relaxed": 1.75}, "stable_charge_at_the_conduction_edge,_before_any_hop": {"r²SCAN": "+1", "HSE06": "+1", "DD-PBE0": "+1", "HISS": "+1"}, "those_methods_agree_on_it": true, "formation_energy_of_this_site's_vacancy_with_no_H,_before_any_settling_elsewhere,_by_charge_eV": {"+2": {"r²SCAN": 3.26, "HSE06": 3.48, "DD-PBE0": 4.09, "HISS": 4.73, "HSE06, relaxed": 3.51}, "0": {"r²SCAN": 3.84, "HSE06": 3.74, "DD-PBE0": 3.76, "HISS": 4.33, "HSE06, relaxed": 3.73}}, "energy_of_filling_it_from_H₂,_for_each_H,_with_electrons_at_the_conduction_edge_eV": {"from charge 0 to +1": {"r²SCAN": -1.66, "HSE06": -1.29, "DD-PBE0": -1.03, "HISS": -1.02}, "from charge +2 to +1": {"r²SCAN": -1.08, "HSE06": -1.04, "DD-PBE0": -1.35, "HISS": -1.42}}, "notes": ["At charge +1, relaxing in HSE06 led to another structure, with a move of 1.2 Å, so that has no value.", "At charge +1, the film doesn't go back once the defect is undone, but in r²SCAN stays 0.17 eV over where it began.", "At charge −1, in r²SCAN, the highest filled level lies over the conduction edge or within 0.3 eV of it, so in a larger cell the band may take its electrons.", "At charge −1, a start whose charge was trapped further off, and so doesn't count as this defect's, lay 0.9 eV lower in the search.", "At charge −1, a start in which the vacancy or its H went to another place or bonding lay 1.1 eV lower in the search."], "note_on_the_runs": "A run of rough relaxations has up to four, with the time of all and the steps of the longest.", "run_times": ["rough r²SCAN relaxations of a search, in our DFT code, 49 runs (150 atoms): 57 to 2,296 s each on 4 vCPUs (AMD EPYC, AMD EPYC 9755, Intel Xeon).", "relaxations with a learned potential, and not DFT, 2 runs (150 atoms): 6 to 7 s each on one shared H100.", "r²SCAN relaxation and single point, in our DFT code, 4 runs (150 atoms): 193 to 411 s each on 8 vCPUs (AMD EPYC, AMD EPYC 9755, Intel Xeon).", "single points in HSE06, DD-PBE0, HISS, with the search for lower states, in our DFT code, 3 runs (150 atoms): 35 to 51 s each on one H100.", "HSE06 relaxation and single point, in our DFT code, 3 runs (150 atoms): 20 to 42 s each on one H100.", "r²SCAN force constants by finite differences, in our DFT code, 3 runs (150 atoms): 146 to 223 s each on 8 vCPUs (AMD EPYC, Intel Xeon 6975P-C).", "the molecule O₂ in each method, in our DFT code (2 atoms): 44 s on one H200.", "the molecule H₂ in each method, in our DFT code (2 atoms): 56 s on one H200.", "single points in r²SCAN, HSE06, DD-PBE0, HISS, with the search for lower states, in our DFT code (150 atoms): 2,182 s on 32 vCPUs (AMD EPYC).", "single points in HSE06, with the search for lower states, in our DFT code (150 atoms): 34 s on one H100."]}